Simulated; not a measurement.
{"formula": "Sc3Pd2Pt", "space_group": "P-3m1", "property": "Bader charges", "method": {"name": "r²SCAN, with Bader's analysis of the density", "program": "our DFT code", "known_error": "In our tests on over 100 crystals, our DFT code's and VASP's mean charges of an element differed by 0.01 e in the median, and by about 0.3 e at most, in perchlorates, where our DFT code's match a calculation with all the electrons."}, "notes": ["Sites are numbered by element in the order of the structure's list, and are given only where an element's atoms differ by 0.05 e or more.", "A Bader charge is not an oxidation state: in a salt it's usually smaller, and in an alloy it also counts how the atoms share the space.", "Our own script averages the atoms' charges, and gives any maximum of the density on a bond between two like atoms of a non-metal or metalloid to those atoms.", "Electrons between the atoms, as in an electride, count as an atom's unless the density has a maximum there.", "The values leave out spin–orbit coupling."], "values": {"mean_charges_e": {"Sc": 1.63, "Pd": -1.44, "Pt": -2.0}, "charges_of_unlike_sites_e": {"Pd1": -1.3, "Pd2": -1.56, "Pd3": -1.46}, "mean_basin_volumes_Å3": {"Sc": 10.6, "Pd": 23.8, "Pt": 27.4}}, "structure": {"cell": {"a": 4.651, "c": 11.393}, "sites": [["Sc", "2c", 0, 0, 0.2489], ["Sc", "2d", "1/3", "2/3", 0.0836], ["Sc", "2d", "1/3", "2/3", 0.5847], ["Pd", "1a", 0, 0, 0], ["Pd", "1b", 0, 0, 0.5], ["Pd", "2d", "1/3", "2/3", 0.3354], ["Pt", "2d", "1/3", "2/3", 0.8351]], "relaxed_in": "r²SCAN", "starting_structure": "a calculated one from the Alexandria database"}, "ground_state": {"method": "r²SCAN", "program": "our DFT code", "energy_above_hull_meV_per_atom": 0, "magnetic_order": "none"}, "run_times": {"this_property": ["Our DFT code, r²SCAN single point with Bader charges (12 atoms, 540 k-points): 37 s on 4 vCPUs (AMD EPYC)."]}}